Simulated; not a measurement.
{"series": "Ions by the loss of OMe from ZrClₙ(OMe)2, in the gas", "what_changes": "the number of Cl ligands, n", "about": "These values are gathered from the members' own records, and the series may have further members that aren't given here. A pair of members is compared in the methods that have both. The methods disagree on it if two put it in opposite orders, each by more than any stated margin, and it's otherwise too close to tell if one is within that margin. Signs are counted likewise. A percentage is null where the mean size is within the margin. Agreement between methods doesn't show that they're right.", "quantities": [{"quantity": "the threshold at 0 K of dissociative attachment, with the electron on what is lost, in eV", "methods_and_checks": ["A threshold is the least energy that an electron has to bring for the parts at rest, with no barrier or resonance calculated, and a negative one means that the step gives out energy. Single points in PySCF, in a triple-zeta basis with diffuse functions (quadruple zeta for CCSD(T)), on ωB97X-D3(BJ) structures, with a shared spin–orbit shift and, unless the value is vertical, zero-point energy. A member may never have been made. Each ion has the lowest form that any start reached. Other isomers weren't searched for, and may lie lower. Thresholds of attachment aren't checked against measurements."], "members": [{"member": "e⁻ + Zr(OMe)2 → Zr(OMe) + OCH3⁻", "note": "The methods disagree on the spin of Zr(OMe)2: the triplet is lower in PBE0-D3(BJ) and r²SCAN-D4, by up to 0.05 eV. The relaxed Zr(OMe)2 is taken as the singlet in every method. In ωB97M-V, Zr(OMe)2 is a mixture of spins (⟨S²⟩ is 0.52, against 0.00 for a pure singlet), and no energy is corrected for that. Its own record has more doubts.", "ωB97M-V": 3.39, "PBE0-D3(BJ)": 3.5, "r²SCAN-D4": 3.49, "B2GP-PLYP-D3(BJ)": 3.48, "CCSD(T)": 3.38}, {"member": "e⁻ + ZrCl(OMe)2 → ZrCl(OMe) + OCH3⁻", "note": "The singlet of ZrCl(OMe) lies too close to its triplet to be sure of its spin.", "ωB97M-V": 3.74, "PBE0-D3(BJ)": 3.65, "r²SCAN-D4": 3.64, "B2GP-PLYP-D3(BJ)": 3.81, "CCSD(T)": 3.82}, {"member": "e⁻ + ZrCl2(OMe)2 → ZrCl2(OMe) + OCH3⁻", "ωB97M-V": 3.42, "PBE0-D3(BJ)": 3.38, "r²SCAN-D4": 3.35, "B2GP-PLYP-D3(BJ)": 3.53, "CCSD(T)": 3.5}], "agreement": {"margin": 0.05, "all methods": {"on_each_member's_sign": {"agree": 3, "disagree": 0}, "on_each_pair's_order": {"agree": 2, "disagree": 1}}, "PBE0-D3(BJ) against ωB97M-V": {"on_each_member's_sign": {"agree": 3, "disagree": 0}, "on_each_pair's_order": {"agree": 2, "disagree": 0, "too_close_to_tell": 1}, "mean_difference": -0.00667, "mean_absolute_difference_as_percent_of_the_mean_size": 2.3, "mean_absolute_difference_in_changes_between_members_as_percent_of_their_mean_size": 57.1}, "r²SCAN-D4 against ωB97M-V": {"on_each_member's_sign": {"agree": 3, "disagree": 0}, "on_each_pair's_order": {"agree": 2, "disagree": 0, "too_close_to_tell": 1}, "mean_difference": -0.0233, "mean_absolute_difference_as_percent_of_the_mean_size": 2.6, "mean_absolute_difference_in_changes_between_members_as_percent_of_their_mean_size": 57.1}, "B2GP-PLYP-D3(BJ) against ωB97M-V": {"on_each_member's_sign": {"agree": 3, "disagree": 0}, "on_each_pair's_order": {"agree": 2, "disagree": 0, "too_close_to_tell": 1}, "mean_difference": 0.09, "mean_absolute_difference_as_percent_of_the_mean_size": 2.6, "mean_absolute_difference_in_changes_between_members_as_percent_of_their_mean_size": 11.4}, "CCSD(T) against ωB97M-V": {"on_each_member's_sign": {"agree": 3, "disagree": 0}, "on_each_pair's_order": {"agree": 2, "disagree": 0, "too_close_to_tell": 1}, "mean_difference": 0.05, "mean_absolute_difference_as_percent_of_the_mean_size": 1.6, "mean_absolute_difference_in_changes_between_members_as_percent_of_their_mean_size": 25.7}}}, {"quantity": "the threshold at 0 K of dissociative ionisation, in eV", "methods_and_checks": ["A threshold is the least energy that an electron has to bring for the parts at rest, with no barrier or resonance calculated, and a negative one means that the step gives out energy. Single points in PySCF, in a triple-zeta basis with diffuse functions (quadruple zeta for CCSD(T)), on ωB97X-D3(BJ) structures, with a shared spin–orbit shift and, unless the value is vertical, zero-point energy. A member may never have been made. Each ion has the lowest form that any start reached. Other isomers weren't searched for, and may lie lower. The check that follows covers only the members that are marked as within it. On 16 measured thresholds of dissociative ionisation (of halomethanes, three hydrides and three carbonyls), ωB97M-V is off by a mean of 0.25 eV (2.1%), which passes the limit of 3% that was set beforehand, as do its trends."], "members": [{"member": "e⁻ + Zr(OMe)2 → Zr(OMe)⁺ + OCH3 + 2 e⁻", "note": "The methods disagree on the spin of Zr(OMe)2: the triplet is lower in PBE0-D3(BJ) and r²SCAN-D4, by up to 0.05 eV. The relaxed Zr(OMe)2 is taken as the singlet in every method. In ωB97M-V, Zr(OMe)2 is a mixture of spins (⟨S²⟩ is 0.52, against 0.00 for a pure singlet), and no energy is corrected for that.", "ωB97M-V": 10.86, "PBE0-D3(BJ)": 10.65, "r²SCAN-D4": 10.63, "B2GP-PLYP-D3(BJ)": 10.87, "CCSD(T)": 11.05}, {"member": "e⁻ + ZrCl(OMe)2 → ZrCl(OMe)⁺ + OCH3 + 2 e⁻", "ωB97M-V": 11.61, "PBE0-D3(BJ)": 11.46, "r²SCAN-D4": 11.44, "B2GP-PLYP-D3(BJ)": 11.72, "CCSD(T)": 11.82}, {"member": "e⁻ + ZrCl2(OMe)2 → ZrCl2(OMe)⁺ + OCH3 + 2 e⁻", "ωB97M-V": 12.04, "PBE0-D3(BJ)": 11.86, "r²SCAN-D4": 11.82, "B2GP-PLYP-D3(BJ)": 12.13, "CCSD(T)": 12.21}], "agreement": {"margin": 0.05, "all methods": {"on_each_member's_sign": {"agree": 3, "disagree": 0}, "on_each_pair's_order": {"agree": 3, "disagree": 0}}, "PBE0-D3(BJ) against ωB97M-V": {"on_each_member's_sign": {"agree": 3, "disagree": 0}, "on_each_pair's_order": {"agree": 3, "disagree": 0}, "mean_difference": -0.18, "mean_absolute_difference_as_percent_of_the_mean_size": 1.6, "mean_absolute_difference_in_changes_between_members_as_percent_of_their_mean_size": 5.1}, "r²SCAN-D4 against ωB97M-V": {"on_each_member's_sign": {"agree": 3, "disagree": 0}, "on_each_pair's_order": {"agree": 3, "disagree": 0}, "mean_difference": -0.207, "mean_absolute_difference_as_percent_of_the_mean_size": 1.8, "mean_absolute_difference_in_changes_between_members_as_percent_of_their_mean_size": 5.1}, "B2GP-PLYP-D3(BJ) against ωB97M-V": {"on_each_member's_sign": {"agree": 3, "disagree": 0}, "on_each_pair's_order": {"agree": 3, "disagree": 0}, "mean_difference": 0.07, "mean_absolute_difference_as_percent_of_the_mean_size": 0.6, "mean_absolute_difference_in_changes_between_members_as_percent_of_their_mean_size": 8.5}, "CCSD(T) against ωB97M-V": {"on_each_member's_sign": {"agree": 3, "disagree": 0}, "on_each_pair's_order": {"agree": 3, "disagree": 0}, "mean_difference": 0.19, "mean_absolute_difference_as_percent_of_the_mean_size": 1.7, "mean_absolute_difference_in_changes_between_members_as_percent_of_their_mean_size": 3.4}}}, {"quantity": "the threshold at 0 K of dissociative attachment, with the electron on what remains, in eV", "methods_and_checks": ["A threshold is the least energy that an electron has to bring for the parts at rest, with no barrier or resonance calculated, and a negative one means that the step gives out energy. Single points in PySCF, in a triple-zeta basis with diffuse functions (quadruple zeta for CCSD(T)), on ωB97X-D3(BJ) structures, with a shared spin–orbit shift and, unless the value is vertical, zero-point energy. A member may never have been made. Each ion has the lowest form that any start reached. Other isomers weren't searched for, and may lie lower. Thresholds of attachment aren't checked against measurements."], "members": [{"member": "e⁻ + Zr(OMe)2 → Zr(OMe)⁻ + OCH3", "note": "The methods disagree on the spin of Zr(OMe)2: the triplet is lower in PBE0-D3(BJ) and r²SCAN-D4, by up to 0.05 eV. The relaxed Zr(OMe)2 is taken as the singlet in every method. In ωB97M-V, Zr(OMe)2 is a mixture of spins (⟨S²⟩ is 0.52, against 0.00 for a pure singlet), and no energy is corrected for that. Its own record has more doubts.", "ωB97M-V": 4.51, "PBE0-D3(BJ)": 4.35, "r²SCAN-D4": 4.37, "B2GP-PLYP-D3(BJ)": 4.75, "CCSD(T)": 4.59}, {"member": "e⁻ + ZrCl(OMe)2 → ZrCl(OMe)⁻ + OCH3", "ωB97M-V": 4.08, "PBE0-D3(BJ)": 4.14, "r²SCAN-D4": 4.25, "B2GP-PLYP-D3(BJ)": 4.27, "CCSD(T)": 4.19}, {"member": "e⁻ + ZrCl2(OMe)2 → ZrCl2(OMe)⁻ + OCH3", "ωB97M-V": 3.93, "PBE0-D3(BJ)": 3.96, "r²SCAN-D4": 3.95, "B2GP-PLYP-D3(BJ)": 4.12, "CCSD(T)": 4.02}], "agreement": {"margin": 0.05, "all methods": {"on_each_member's_sign": {"agree": 3, "disagree": 0}, "on_each_pair's_order": {"agree": 3, "disagree": 0}}, "PBE0-D3(BJ) against ωB97M-V": {"on_each_member's_sign": {"agree": 3, "disagree": 0}, "on_each_pair's_order": {"agree": 3, "disagree": 0}, "mean_difference": -0.0233, "mean_absolute_difference_as_percent_of_the_mean_size": 2.0, "mean_absolute_difference_in_changes_between_members_as_percent_of_their_mean_size": 37.9}, "r²SCAN-D4 against ωB97M-V": {"on_each_member's_sign": {"agree": 3, "disagree": 0}, "on_each_pair's_order": {"agree": 3, "disagree": 0}, "mean_difference": 0.0167, "mean_absolute_difference_as_percent_of_the_mean_size": 2.6, "mean_absolute_difference_in_changes_between_members_as_percent_of_their_mean_size": 53.4}, "B2GP-PLYP-D3(BJ) against ωB97M-V": {"on_each_member's_sign": {"agree": 3, "disagree": 0}, "on_each_pair's_order": {"agree": 3, "disagree": 0}, "mean_difference": 0.207, "mean_absolute_difference_as_percent_of_the_mean_size": 5.0, "mean_absolute_difference_in_changes_between_members_as_percent_of_their_mean_size": 8.6}, "CCSD(T) against ωB97M-V": {"on_each_member's_sign": {"agree": 3, "disagree": 0}, "on_each_pair's_order": {"agree": 3, "disagree": 0}, "mean_difference": 0.0933, "mean_absolute_difference_as_percent_of_the_mean_size": 2.2, "mean_absolute_difference_in_changes_between_members_as_percent_of_their_mean_size": 5.2}}}]}